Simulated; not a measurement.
{"series": "A molecule breaks one of a surface atom's bonds (the etchant: F₂; the proton's relay: none; the surface: Si(100)-(2×1), with one F on each dimer atom; the site: 1; the atom's end groups: F; the atom's bonds to the solid: 3; the O atoms in its back bonds: 1; the kind of bond: one to the solid)", "what_changes": "the bond", "about": "These values are gathered from the members' own records, and the series may have further members that aren't given here. A pair of members is compared in the methods that have both. The methods disagree on it if two put it in opposite orders, each by more than any stated margin, and it's otherwise too close to tell if one is within that margin. Signs are counted likewise. A percentage is null where the mean size is within the margin. Agreement between methods doesn't show that they're right.", "quantities": [{"quantity": "the reaction energy, in eV", "methods_and_checks": ["Plane-wave PAW DFT on slabs in VASP 6.6.1, with no zero-point terms. A learned potential proposed the structures, r²SCAN+rVV10 converged them, and any other method is a single point on those. Where 17 saddles from the same search were set against experiments, mostly for small molecules on silicon and metals, r²SCAN+rVV10's energy from the gas was off by 0.38 eV on average (70% of their mean size), and too low in 16. Against seven measured activation energies of eliminations from silanes, halodisilanes and germanes in the gas, r²SCAN+rVV10 with zero-point terms was off by 0.18 eV on average (8%), and missed our mark on the changes between like reactions (0.28 eV off, or about 100% of their mean size). On those molecules ωB97M-V (7%) and CCSD(T) (5%) met our marks. The highest step of one atom's removal didn't predict the measured activation energies of eight whole etches of Si and SiO₂, and missed our mark. Three of those, all by halogens or their atoms, had a stage for which no path to a stable product was found, and the other five were off by 0.8 eV on average (about 80%). These checks, and any counts of repeated searches, are from calculations in our DFT code, another code. The quickest 26 of 28 steps that were searched afresh in both codes had the same sort of outcome, though in one a search found only a part of the path. Their r²SCAN+rVV10 barriers and other energies differed by a mean 0.018 eV (under 2%), and by at most 0.05 eV but for two reaction energies (0.13 and 0.28 eV), whose searches probably found different products. The other 2 weren't compared. RPBE has no dispersion term, so can put a state that dispersion binds, as it does a large adsorbed molecule, far too high. The methods' agreement is therefore also counted without it."], "members": [{"member": "to *Si (a back bond)", "note": "Its own record lists a doubt. A search for the etchant's first reaction there has a record of its own.", "r²SCAN+rVV10": -7.83, "HSE06-D3(BJ)": -7.51, "rev-vdW-DF2": -7.36, "RPBE": -6.75}, {"member": "to *SiF (a dimer bond)", "note": "Its own record lists a doubt.", "r²SCAN+rVV10": -8.93, "HSE06-D3(BJ)": -8.62, "rev-vdW-DF2": -8.33, "RPBE": -7.66}], "agreement": {"margin": 0.03, "all methods but RPBE": {"on_each_member's_sign": {"agree": 2, "disagree": 0}, "on_each_pair's_order": {"agree": 1, "disagree": 0}}, "all methods": {"on_each_member's_sign": {"agree": 2, "disagree": 0}, "on_each_pair's_order": {"agree": 1, "disagree": 0}}, "HSE06-D3(BJ) against r²SCAN+rVV10": {"on_each_member's_sign": {"agree": 2, "disagree": 0}, "on_each_pair's_order": {"agree": 1, "disagree": 0}, "mean_difference": 0.315, "mean_absolute_difference_as_percent_of_the_mean_size": 3.8, "mean_absolute_difference_in_changes_between_members_as_percent_of_their_mean_size": 0.9}, "rev-vdW-DF2 against r²SCAN+rVV10": {"on_each_member's_sign": {"agree": 2, "disagree": 0}, "on_each_pair's_order": {"agree": 1, "disagree": 0}, "mean_difference": 0.535, "mean_absolute_difference_as_percent_of_the_mean_size": 6.4, "mean_absolute_difference_in_changes_between_members_as_percent_of_their_mean_size": 11.8}, "RPBE against r²SCAN+rVV10": {"on_each_member's_sign": {"agree": 2, "disagree": 0}, "on_each_pair's_order": {"agree": 1, "disagree": 0}, "mean_difference": 1.17, "mean_absolute_difference_as_percent_of_the_mean_size": 14.0, "mean_absolute_difference_in_changes_between_members_as_percent_of_their_mean_size": 17.3}}}]}